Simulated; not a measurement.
{"formula": "CsSn2Cl5", "space_group": "I4/mcm", "property": "phonon spectrum", "method": {"name": "harmonic phonons by finite displacements in r²SCAN+rVV10", "program": "Our DFT code for the forces and phonopy 4.13 for the interpolation, with our own scripts for the force constants and sums", "known_error": "In our tests of r²SCAN, 11 of 136 crystals with a measured structure had an imaginary mode, and in 7 crystals whose lowest mode was at 20i to 73i cm⁻¹, VASP's lay within 9 cm⁻¹ of it."}, "notes": ["The force constants are from frozen waves at 4 distinct wavevectors, on a superlattice that is at least 16 Å across.", "The LO–TO splitting is from Born charges and ε∞ found by perturbation theory in our DFT code with r²SCAN.", "The optical frequencies at Γ are without the shift of the longitudinal modes.", "The zone's boundary is listed only where a wave doubles the cell.", "The dispersion's lines are in the reciprocal axes of the conventional cell, and run from Γ up to the wave that doubles the primitive cell. A point with * is interpolated, which is least sure for the lowest branches, and can make a real mode imaginary. At ζ = 0 the longitudinal modes have their shift for that direction.", "A negative frequency is an imaginary one.", "Wavevectors q are in the reciprocal axes of the conventional cell.", "The values leave out spin–orbit coupling.", "The remaining notes are on the crystal's structure and ground state.", "The gap of a halide in r²SCAN+rVV10 is typically 25 to 35% too narrow, by our tests."], "caution": "Some of these results are doubtful; see the notes after them.", "structure": {"cell": {"a": 8.067, "c": 14.77}, "sites": [["Cs", "4a", 0, 0, 0.25], ["Sn", "8h", 0.1788, 0.6788, 0], ["Cl", "4c", 0, 0, 0], ["Cl", "16l", 0.1643, 0.6643, 0.3738]], "relaxed_in": "r²SCAN+rVV10", "starting_structure": "a measured one from the Crystallography Open Database"}, "values": {"has_imaginary_modes": true, "most_imaginary_frequency_cm-1": -37, "most_imaginary_at": "q = (1/2, 1/2, 0)", "highest_frequency_cm-1": 265, "optical_frequencies_at_gamma_cm-1": [-35, -35, 35, 41, 41, 47, 47, 50, 53, 58, 66, 66, 67, 74, 78, 87, 87, 90, 100, 101, 101, 110, 116, 116, 116, 120, 122, 122, 125, 125, 129, 135, 136, 136, 161, 174, 174, 196, 207, 207, 226, 227, 227, 233, 258], "highest_longitudinal_frequency_at_gamma_cm-1": 265, "frequencies_at_zone_boundary_cm-1": {"q = (1/2, 1/2, 0)": [-37, -36, 32, 35, 39, 40, 43, 45, 47, 54, 58, 59, 60, 62, 63, 72, 73, 85, 86, 89, 90, 94, 95, 97, 101, 103, 116, 116, 117, 120, 126, 129, 143, 146, 148, 148, 149, 157, 169, 173, 202, 212, 212, 222, 223, 224, 250, 256], "q = (0, 0, 1)": [-34, -34, 30, 30, 35, 39, 47, 47, 52, 56, 57, 58, 58, 60, 60, 68, 72, 77, 77, 78, 88, 93, 93, 93, 116, 118, 119, 120, 121, 121, 124, 124, 126, 136, 137, 137, 141, 158, 175, 175, 194, 202, 202, 227, 228, 228, 261, 264], "q = (1/2, 0, 1/2)": [22, 22, 27, 27, 40, 40, 44, 44, 57, 57, 58, 58, 59, 59, 65, 65, 81, 81, 85, 85, 97, 97, 101, 101, 107, 107, 113, 113, 119, 119, 122, 122, 140, 140, 150, 150, 156, 156, 168, 168, 198, 198, 223, 223, 230, 230, 253, 253]}, "dispersion_cm-1": {"(ζ, 0, 0)": {"ζ = 0": [-35, 0, 0, 0, 35, 41, 41, 47, 47, 50, 53, 58, 66, 66, 67, 68, 74, 78, 87, 90, 100, 101, 101, 109, 110, 116, 116, 120, 122, 122, 125, 125, 129, 135, 135, 136, 157, 161, 174, 182, 196, 207, 207, 226, 227, 233, 251, 258], "ζ = 1/2*": [19, 25, 26, 35, 38, 41, 42, 48, 48, 54, 54, 60, 63, 64, 65, 67, 78, 80, 84, 88, 95, 98, 99, 102, 105, 110, 112, 112, 119, 120, 121, 123, 136, 146, 148, 151, 156, 156, 164, 173, 196, 200, 219, 224, 226, 236, 249, 255], "ζ = 1": [-34, -34, 30, 30, 35, 39, 47, 47, 52, 56, 57, 58, 58, 60, 60, 68, 72, 77, 77, 78, 88, 93, 93, 93, 116, 118, 119, 120, 121, 121, 124, 124, 126, 136, 137, 137, 141, 158, 175, 175, 194, 202, 202, 227, 228, 228, 261, 264]}, "(ζ, ζ, 0)": {"ζ = 0": [-35, 0, 0, 0, 35, 41, 41, 47, 47, 50, 53, 58, 66, 66, 67, 68, 74, 78, 87, 90, 100, 101, 101, 109, 110, 116, 116, 120, 122, 122, 125, 125, 129, 135, 135, 136, 157, 161, 174, 182, 196, 207, 207, 226, 227, 233, 251, 258], "ζ = 1/4*": [-32, 21, 24, 27, 36, 37, 38, 42, 49, 52, 53, 53, 60, 65, 68, 73, 80, 84, 84, 88, 94, 97, 101, 104, 105, 112, 113, 116, 116, 120, 122, 124, 138, 140, 146, 146, 155, 163, 167, 179, 195, 210, 217, 224, 225, 226, 251, 257], "ζ = 1/2": [-37, -36, 32, 35, 39, 40, 43, 45, 47, 54, 58, 59, 60, 62, 63, 72, 73, 85, 86, 89, 90, 94, 95, 97, 101, 103, 116, 116, 117, 120, 126, 129, 143, 146, 148, 148, 149, 157, 169, 173, 202, 212, 212, 222, 223, 224, 250, 256]}, "(0, 0, ζ)": {"ζ = 0": [-35, -35, 0, 0, 0, 35, 41, 41, 47, 47, 50, 53, 58, 66, 66, 67, 78, 80, 87, 87, 90, 100, 101, 101, 115, 116, 116, 116, 120, 122, 122, 125, 125, 135, 136, 136, 137, 161, 174, 174, 196, 207, 207, 226, 227, 227, 258, 265], "ζ = 1/2*": [-35, -35, 19, 19, 25, 35, 47, 47, 48, 48, 53, 53, 58, 65, 65, 70, 75, 78, 83, 83, 89, 97, 97, 97, 116, 117, 119, 119, 120, 122, 123, 123, 126, 136, 136, 137, 138, 159, 175, 175, 195, 204, 204, 226, 227, 227, 259, 264], "ζ = 1": [-34, -34, 30, 30, 35, 39, 47, 47, 52, 56, 57, 58, 58, 60, 60, 68, 72, 77, 77, 78, 88, 93, 93, 93, 116, 118, 119, 120, 121, 121, 124, 124, 126, 136, 137, 137, 141, 158, 175, 175, 194, 202, 202, 227, 228, 228, 261, 264]}}, "density_of_states": {"bin_width_cm-1": 20, "percent_of_modes": [1, 8, 15, 10, 13, 14, 7, 10, 4, 2, 4, 6, 4, 0], "percent_imaginary": 2.3}, "mean_frequency_cm-1": null, "zero_point_energy_meV_per_atom": null, "vibrational_entropy_J_per_K_mol_atoms": null, "isochoric_heat_capacity_J_per_K_mol_atoms": null}, "ground_state": {"method": "r²SCAN+rVV10", "program": "our DFT code", "energy_above_hull_meV_per_atom": 0, "magnetic_order": "none"}, "notes_on_the_results": {"notes": ["There are imaginary modes at 3 of the 4 wavevectors that were calculated. The lowest calculated mode is 37i cm⁻¹ at q = (1/2, 1/2, 0). It has 82% of its kinetic energy on Sn and 18% on Cl, and moves the atoms mostly perpendicular to c. So the crystal would distort at 0 K, unless zero-point motion prevents it. Heat can make such a structure stable, which harmonic phonons can't show.", "The sums over the modes don't count as values, since they need every mode to be real. With every imaginary mode, which is 2.3% of all, taken as a real one of the same size, the sums over the zone give a mean frequency of 113 cm⁻¹, a zero-point energy of 21.0 meV per atom, and at 298 K an entropy of 45.2 and a heat capacity of 24.2 J/(K·mol of atoms). The lowest gap in the spectrum runs from 182 to 194 cm⁻¹."]}, "run_times": {"this_property": ["Our DFT code, r²SCAN+rVV10 single point (16 atoms, 4×4×4 k-mesh): 20 s on 4 vCPUs (AMD EPYC).", "Our DFT code, r²SCAN+rVV10 single point, 35 runs: from 13 s (16 atoms, 4×4×4 k-mesh) to 82 s (32 atoms, 32 k-points) on 16 vCPUs, summing to 16 min.", "Our DFT code, r²SCAN DFPT permittivity and Born charges with their ground state (16 atoms, 3×3×3 k-mesh, further k-points of its own for the field's response): 19 s on 16 vCPUs (AMD EPYC).", "phonopy, phonon spectrum and thermal properties from given force constants (16 atoms): 3 s on 4 vCPUs (AMD EPYC).", "phonopy, phonon density of states from given force constants (16 atoms): 2 s on 4 vCPUs (AMD EPYC).", "phonopy, phonon dispersion from given force constants (16 atoms): 2 s on 4 vCPUs (AMD EPYC).", "Together these used 4.4 vCPU-hours."]}}